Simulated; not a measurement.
{"formula": "Ti3SiC2", "space_group": "P6_3/mmc", "property": "relaxed structure and ground state", "method": {"name": "PBEsol", "program": "dft", "in_general": "The crystal is relaxed with density functional theory in a plane-wave PAW code, using PBEsol, a GGA functional, with spin. DFT starts from a learned potential's guess (PET-MAD or PET-OMat) where that lies near the starting structure, and from the starting structure too where the guess goes far. A few collinear magnetic orders are tried wherever a moment survives, and the relaxation keeps the starting symmetry unless such an order lowers it. All this is at 0 K, for perfectly ordered crystals, without zero-point energy, spin–orbit coupling, a Hubbard U or long-range dispersion forces."}, "structure": {"cell": {"a": 3.043, "c": 17.577}, "sites": [["Ti", "2a", 0, 0, 0], ["Ti", "4f", "1/3", "2/3", 0.1348], ["Si", "2b", 0, 0, 0.25], ["C", "4f", "1/3", "2/3", 0.5722]], "relaxed_in": "PBEsol", "starting_structure": "a measured one from the Crystallography Open Database", "before_relaxation": {"space_group": "P6_3/mmc", "cell": {"a": 3.058, "c": 17.623}, "sites": [["Ti", "2a", 0, 0, 0], ["Ti", "4f", "1/3", "2/3", 0.1355], ["Si", "2b", 0, 0, 0.25], ["C", "4f", "1/3", "2/3", 0.5722]]}}, "values": {"volume_Å3_per_atom": 11.74, "density_g_per_cm3": 4.61, "formation_energy_eV_per_atom": -0.916, "band_gap_eV": 0.0, "magnetic_order": "none"}, "measured": ["Measured at an unlisted temperature: a = 3.058 Å and c = 17.623 Å (Kisi et al., Journal of Physics and Chemistry of Solids, 1998; COD 9009647). The relaxed volume is 1.2% smaller. In the measured cell, the relaxed fractional coordinates put every atom within 0.02 Å of its measured place."], "notes_on_the_results": {"notes": ["Relaxed Ti₃SiC₂: space group P6_3/mmc, 12 atoms in the primitive cell, 11.74 Å³ per atom, 4.61 g/cm³", "Neighbours: Ti1 has 6 C at 2.17 Å and 12 Ti (6 at 2.95 and 6 at 3.04 Å) [TiC₆ octahedron]. Ti2 has 3 C at 2.07 Å, 3 Si at 2.68 Å and 9 Ti (3 at 2.95 and 6 at 3.04 Å). Si has 6 Ti at 2.68 Å. C has 6 Ti (3 at 2.07 and 3 at 2.17 Å) [CTi₆ octahedron, angles 88 to 94°]. The shortest Si–Si distance is 3.04 Å.", "Formation energy: −0.916 eV per atom, from ω-Ti (space group P6/mmm; PBEsol puts this form 14 meV per atom lower than hcp Ti), Si (space group Fd-3m) and graphite (space group P6_3/mmc).", "Magnetism: no moments. No lower state came from starting with parallel spins.", "Band gap (PBEsol): none, so it is a metal. The density of states at the Fermi level, averaged over about 0.1 eV, is 0.35 per eV per atom."]}, "run_times": {"this_calculation": ["PBEsol single point, 5 runs (12 atoms): from 4 s (288 k-points, light settings) to 13 s (288 k-points, spin-polarised, light settings) on 4 vCPUs, summing to 48 s.", "PBEsol relaxation (12 atoms, 432 k-points, 6 steps): 25 s on 4 vCPUs (AMD EPYC).", "PBEsol single point with band energies (12 atoms, 507 k-points, bands at 162 k-points): 11 s on 4 vCPUs (AMD EPYC).", "Together these used 5.6 vCPU-minutes."]}}